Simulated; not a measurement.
{"formula": "RaSr2MgSi2O8", "space_group": "P-3m1", "property": "band gap", "method": {"name": "HSE06, without phonons or spin–orbit coupling, but for the values that name the coupling", "program": "dft"}, "notes": ["The change that spin–orbit coupling makes to the gap is from HSE06 made self-consistent with it.", "The remaining notes are on the crystal's structure and ground state.", "Nearly all the compounds of Ra from which the hull is built are copies of like elements' compounds, so a missing competing phase is likelier than usual."], "structure": {"cell": {"a": 5.525, "c": 7.075}, "sites": [["Ra", "1a", 0, 0, 0], ["Sr", "2d", "1/3", "2/3", 0.3364], ["Mg", "1b", 0, 0, 0.5], ["Si", "2d", "1/3", "2/3", 0.7667], ["O", "2d", "1/3", "2/3", 0.9936], ["O", "6i", 0.176, 0.824, 0.6735]], "relaxed_in": "r²SCAN", "starting_structure": "a guess, made by putting other elements into another crystal's structure, with its cell estimated from like compounds, by learned potentials and a fit to DFT's volumes"}, "values": {"band_gap_eV": 6.41, "gap_type": "indirect", "valence_top_at": "K", "conduction_bottom_at": "Γ", "least_direct_gap_eV": 6.65, "least_direct_gap_at": "Γ", "band_gap_with_spin_orbit_eV": 6.39, "least_direct_gap_with_spin_orbit_eV": 6.64}, "ground_state": {"method": "r²SCAN", "program": "dft", "energy_above_hull_meV_per_atom": 0, "band_gap_eV": 5.53, "band_gap_with_spin_orbit_eV": 5.52, "magnetic_order": "none"}, "notes_on_the_results": {"on_the_method": {"known_error": "In our tests on 19 crystals other than halides to which it gave over 6 eV, HSE06 missed the measured gap, mostly an edge of absorption, by 0.65 eV on average, and was usually too narrow."}}, "run_times": {"this_property": ["HSE06 single point with band energies (14 atoms, 36 k-points, bands at 3 k-points): 19 s on 16 vCPUs (Intel Xeon).", "HSE06 single point (14 atoms, 18 k-points): 5 s on 16 vCPUs (AMD EPYC).", "HSE06+SOC single point (14 atoms, 18 k-points): 2.5 min on 16 vCPUs (Intel Xeon).", "Together these used 46 vCPU-minutes."]}}